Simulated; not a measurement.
{"formula": "ZnIn2Se2S2", "space_group": "P1", "property": "point defect", "of": {"defect": "Se vacancy", "site": ["Se", "1a", 0.9236, 0.8591, 0.2698]}, "method": {"name": "DD-RSH-CAM supercell at one k-point, with the atoms held where r²SCAN+rVV10 left them after a search in PBEsol, and corrected for its size", "program": "VASP 6.6.1, with our DFT code for the band gap and the permittivities, and pydefect 0.10.1 for the correction", "known_error": "Seven anion vacancies' levels were 0.2 eV from measured ones on average."}, "notes": ["Charges from +2 to −2 were calculated, in a supercell of 49 atoms whose images lie 10.5 Å apart. There, at one mean-value k-point, away from Γ, VASP relaxed 14 defect structures with PBEsol, and then, with r²SCAN+rVV10, the best at each charge that the defect held. A relaxation stops, often at its first step in the second functional, once it is predicted to gain under 4 meV more in the first or 8 meV in the second, and that gain is counted. One that runs out of steps may have up to 50 meV left. The size correction (after Kumagai and Oba) uses a static permittivity of 9.3 to 10.2 by axis. Of two sites it is on the one that is lowest at a charge of +2, by 0.01 eV in PBEsol. Its other charges were started only there, and on another site its levels may differ.", "The remaining notes are on the crystal's structure and ground state.", "The gap in r²SCAN+rVV10 is typically 20 to 30% too narrow, by our tests."], "values": {"host_band_gap_eV": 2.62, "stable_charges": [2, 0], "transition_levels": [{"charges": "+2/0", "above_valence_band_eV": 1.02, "below_conduction_band_eV": 1.6}]}, "structure": {"cell": {"a": 5.554, "b": 5.603, "c": 6.878, "alpha": 113.34, "beta": 113.83, "gamma": 89.97}, "sites": [["Zn", "1a", 0, 0, 0], ["In", "1a", 0.5019, 0.4864, 0.0034], ["In", "1a", 0.7421, 0.2404, 0.5018], ["Se", "1a", 0.1322, 0.6447, 0.7328], ["Se", "1a", 0.9236, 0.8591, 0.2698], ["S", "1a", 0.3499, 0.3689, 0.2528], ["S", "1a", 0.6189, 0.0925, 0.7507]], "relaxed_in": "r²SCAN+rVV10", "starting_structure": "a calculated one from the Open Quantum Materials Database"}, "ground_state": {"method": "r²SCAN+rVV10", "program": "our DFT code", "energy_above_hull_meV_per_atom": 18, "magnetic_order": "none"}, "notes_on_the_results": {"notes": ["VASP then ran DD-RSH-CAM on five of the defect's structures and on the perfect cell, with the atoms held. Those are the states that were stable in r²SCAN or might become so, and the hybrid hasn't tested any other charge. The valence-band top is the perfect cell's highest level, moved by r²SCAN's step from its k-point to the true top, and the gap of 2.6 eV is DD-RSH-CAM's by our DFT code. DD-RSH-CAM's share of exact exchange falls from 100% at short range to 16% at long range, which is the inverse of the crystal's electronic permittivity, and is half way between at 0.4 Å.", "As the Fermi level rises through the gap, the defect's charge goes from +2 to 0. (+2/0) lies 1.02 eV above the valence-band top and 1.60 eV below the conduction-band bottom. It takes more than one electron at once (negative U), and there the charge +1 lies 0.46 eV higher. No negative state was found to be stable in the gap (though the crossing (0/−1) lies only 0.18 eV inside the conduction band).", "Counting from the valence-band top, the study from r²SCAN+rVV10's energies, in HSE06's gap of 2.2 eV, has (+2/0) at 0.56 eV. That puts (+2/0) 1.62 eV below HSE06's conduction-band bottom.", "At a charge of +2, its nearest Zn (at first 2.46 Å away) moves about 0.6 Å outwards, and its 2 nearest In (at first 2.59 Å away) move about 0.7 Å outwards. At a charge of 0, its nearest Zn (at first 2.46 Å away) moves about 0.55 Å outwards, and its 2 nearest In (at first 2.59 Å away) move about 0.45 Å inwards."]}, "run_times": {"this_property": ["Our DFT code, r²SCAN DFPT permittivity and Born charges with their ground state (7 atoms, 96 k-points, 294-point k-mesh for the density and further k-points of its own for the field's response): 67 s on 16 vCPUs (AMD EPYC).", "Our DFT code, RPA@r²SCAN dielectric matrix at one q-point with its ground state (7 atoms, 4 k-points, 736 empty bands, 150 eV screening cutoff): 31 s on 16 vCPUs (Intel Xeon).", "Our DFT code, DD-RSH-CAM single point (7 atoms, 4×4×4 k-mesh): 70 s on 16 vCPUs (Intel Xeon).", "Our DFT code, r²SCAN single point (7 atoms, 4×4×4 k-mesh): 13 s on 4 vCPUs (AMD EPYC).", "Our DFT code, r²SCAN single point (7 atoms, 294 k-points): 16 s on 16 vCPUs (AMD EPYC).", "Our DFT code, r²SCAN single point with band energies (7 atoms, 4×4×4 k-mesh, bands at 202 k-points): 14 s on 16 vCPUs (AMD EPYC).", "Our DFT code, r²SCAN single point with band energies (7 atoms, 4×4×4 k-mesh, bands at 7 k-points): 12 s on 4 vCPUs (AMD EPYC).", "Our DFT code, HSE06 single point (7 atoms, 4×4×4 k-mesh): 50 s on 16 vCPUs (AMD EPYC).", "Our DFT code, r²SCAN single point with band energies (7 atoms, 150 k-points, bands at 4 k-points): 27 s on 4 vCPUs (Intel Xeon).", "Our DFT code, r²SCAN DFPT Γ-point phonons, permittivity and Born charges with their ground state (7 atoms, 96 k-points, 294-point k-mesh for the density and further k-points of its own for the field's response): 85 s on 16 vCPUs (AMD EPYC).", "pydefect, finite-size charge corrections, 19 runs: 2 to 3 s each on 4 vCPUs (Intel Xeon), summing to 43 s.", "Its runs, timed or not, include those on the perfect crystal, and the semilocal search for the defect's structures."]}}